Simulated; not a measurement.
{"what": "The passage of one Ru atom through monolayer h-BN with no defect.", "series": ["Metals through monolayer h-BN with no defect (the metal changes)", "Ru through monolayer h-BN with no defect, under biaxial tension (the strain changes)", "Ru through openings in monolayer h-BN (the opening changes)", "Ru through sheets with no defect (the sheet changes)"], "method": "Plane-wave PAW DFT in our DFT code, with a smooth cutoff about 510 eV, Gaussian smearing of 0.01 eV, a dipole correction and a search for lower electronic states at each minimum and top. Structures, and every value that names no other method, are from r²SCAN+rVV10 on Γ alone, at its own lattice constant. The values of HSE06+rVV10, rev-vdW-DF2, RPBE are single points at those structures, and not their own minima or saddles. HSE06's rVV10 has our DFT code's own fitted damping. RPBE has no dispersion. The periodic cell is neutral, with one guest, and the sheet free-standing, with no substrate, metal film or field. Energies are static, with no zero-point or thermal terms, and with collinear spin and no spin–orbit coupling.", "search": "The learned potential PET-MAD-S 1.6 proposed the structures: it dropped the atom on up to ten spots of each face (or of one, where they're alike) and put it at 16 random places in the sheet, all within 2.3 Å of the cell's middle, and relaxed 6 ways through, of which 2 had their minima relaxed in DFT. The minima and tops given here were then relaxed in r²SCAN+rVV10, with every atom free and the cell fixed, the tops by a climbing elastic band. The atom was also dropped on any of the usual sites that those lacked in r²SCAN+rVV10 itself. The path is the lowest over all those hops, which may be joined through copies by symmetry. Hops that looked far lower than the highest weren't climbed. No path was tried on which the atom stays behind in place of one of the sheet's, so a lower route may exist.", "lab_check": "The barriers are unchecked, as we found no measured one for a metal's passage through a known opening. Against related measurements, mostly on supported sheets or bulk crystals, r²SCAN+rVV10 missed two of our marks. Taking a top under the free atom's energy plus 0.3 eV as passable, it gave 4 of 5 reported outcomes (3 of them inferred with DFT's help), but not the only one that was blocked, Au at bilayer silica. For K on graphene it gave a binding 46% (0.46 eV) stronger, and a height just over 7% lower, than those on graphite, against marks of 25% and 7%. It met our marks on 6 bond lengths in graphene's holes (1.2% off on average; 4 are EXAFS fits of N-doped carbon powders) and on adatoms' sites and magnetism (5 of 6 right, but not Co's site).", "known_errors": "The search can miss a lower path or minimum. A second one, with other random starts and twice the effort, moved 5 of 58 random cases' barriers by over 0.1 eV: one down by 0.4 eV (53%), and four up by 8 to 14%. Another learned potential led DFT to a barrier over 0.1 eV lower in 2 of 27 (by 4 to 5%), and to such a deeper minimum in 1 of 28 (by 7% of its binding). Cells about twice as large moved 10 barriers by 0.05 eV on average (1.5% of their mean, but 45% of the smallest), and their binding energies by up to 7%, though the cases that depend most on the k-mesh weren't among them. In 4 cases VASP, on the same structures, differed by up to 0.02 eV in the barrier (at most 8%) and up to 0.13 eV in the binding energy (29% of that one).", "definitions": "A minimum counts if the guest has pulled none of the sheet's atoms from its place, or else only where no other was found. A landing is the lowest such one that an atom dropped from that side relaxed into, which can lie within the sheet, or at which the proposed paths stopped at over 0.5 Å from the middle on that side, if the way from there has the same top. A barrier is the path's top over that landing, so it leaves out the energy to get away again afterwards. The binding energy is the free atom's and the empty sheet's, less that of the deepest minimum that counts, which needn't lie on the path. A height is over the sheet's middle plane, as that lies about the atom. The solid metal is hcp Ru.", "doubts": ["Some of these results are doubtful; see the notes after them."], "empty_sheet": {"cell": "B36N36", "unstrained_lattice_constant_A": 2.499, "faces_are_alike": true, "widest_straight_channel_radius_to_the_nuclei_A": 1.44, "buckling_A": 0.01, "cell_moment_muB": {"r²SCAN+rVV10": 0.0, "HSE06+rVV10": 0.0, "rev-vdW-DF2": 0.0, "RPBE": 0.0}, "highest_filled_and_lowest_empty_level_from_the_upper_vacuum_eV": {"r²SCAN+rVV10": [-6.04, -0.84], "HSE06+rVV10": [-6.58, -1.03]}}, "free_atom_moment_muB": {"r²SCAN+rVV10": 4.0, "HSE06+rVV10": 4.0, "rev-vdW-DF2": 4.0, "RPBE": 4.0}, "energies": {"barrier_from_above_eV": {"r²SCAN+rVV10": 5.51, "HSE06+rVV10": 6.03, "rev-vdW-DF2": 4.95, "RPBE": 4.82}, "binding_energy_eV": {"r²SCAN+rVV10": 0.89, "HSE06+rVV10": 0.8, "rev-vdW-DF2": 1.15, "RPBE": 0.34}, "top_over_the_free_atom_eV": {"r²SCAN+rVV10": 4.62, "HSE06+rVV10": 5.23, "rev-vdW-DF2": 3.8, "RPBE": 4.47}, "deepest_minimum_over_the_solid_metal_eV": {"r²SCAN+rVV10": 5.78}, "top_over_the_solid_metal_eV": {"r²SCAN+rVV10": 11.29}}, "agreement": {"barrier_from_above": "The 4 functionals span 1.21 eV (22% of r²SCAN+rVV10's value), and agree on the sign.", "binding_energy": "The 4 functionals span 0.81 eV (91% of r²SCAN+rVV10's value), and agree on the sign.", "top_over_the_free_atom": "The 4 functionals span 1.43 eV (31% of r²SCAN+rVV10's value), and agree on the sign."}, "rates": {"about": "log₁₀ of the passages a second of an atom at the upper landing, by Arrhenius's law with an assumed, and not calculated, attempt frequency of 10¹³ per second. It leaves out getting away on the far side, and the atom's leaving by easier ways.", "at_100_C": {"r²SCAN+rVV10": -61.4, "HSE06+rVV10": -68.4, "rev-vdW-DF2": -53.9, "RPBE": -52.1, "spread_in_decades": 16.3}, "at_400_C": {"r²SCAN+rVV10": -28.3, "HSE06+rVV10": -32.1, "rev-vdW-DF2": -24.1, "RPBE": -23.1, "spread_in_decades": 9.1}}, "landing_from_above": {"height_A": 1.8, "nearest_neighbours_A": {"B": [2.29, 2.29, 2.29], "N": [2.36, 2.36, 2.36]}, "guest_hirshfeld_moment_muB": 1.85, "guest_bader_charge_e": 0.23, "largest_move_of_a_sheet_atom_A": 0.09, "cell_moment_muB": {"r²SCAN+rVV10": 2.0, "HSE06+rVV10": 2.0, "rev-vdW-DF2": 2.0, "RPBE": 2.0}, "highest_filled_and_lowest_empty_level_from_the_upper_vacuum_eV": {"r²SCAN+rVV10": [-4.1, -2.73], "HSE06+rVV10": [-4.75, -2.45]}}, "top_of_the_path": {"height_A": 0.24, "nearest_neighbours_A": {"B": [1.91, 1.99, 2.43], "N": [1.94, 2.22, 2.31]}, "guest_hirshfeld_moment_muB": 1.42, "guest_bader_charge_e": 0.32, "sheet_bonds_opened": ["B–N from 1.44 to 3.44 Å", "B–N from 1.44 to 2.96 Å"], "largest_move_of_a_sheet_atom_A": 1.99, "cell_moment_muB": {"r²SCAN+rVV10": 2.0, "HSE06+rVV10": 2.0, "rev-vdW-DF2": 0.0, "RPBE": 0.0}, "highest_filled_and_lowest_empty_level_from_the_upper_vacuum_eV": {"r²SCAN+rVV10": [-4.46, -3.71], "HSE06+rVV10": [-5.1, -3.27]}, "energy_of_bending_the_sheet_alone_eV": 11.01}, "path": {"about": "From above to below, in r²SCAN+rVV10. Energies count from the landing from above, and the images' include the smearing's entropy.", "steps": [{"minimum_eV": 0.0, "height_A": 1.8, "nearest_neighbours_A": {"B": [2.29, 2.29, 2.29], "N": [2.36, 2.36, 2.36]}}, {"hop": "climbed", "top_eV": 5.51, "images_height_A": [1.8, 1.79, 1.87, 1.66, 1.16, 0.24, 0.17], "images_eV": [0.0, 0.1, 0.67, 2.79, 4.66, 5.51, 5.27], "images_cell_moment_muB": [2.0, 2.0, 2.0, 2.0, 0.0, 2.0, 0.0]}, {"minimum_eV": 5.27, "height_A": 0.17, "nearest_neighbours_A": {"B": [1.9, 1.95, 2.33], "N": [1.94, 2.18, 2.27, 2.3]}}, {"hop": "climbed", "top_eV": 5.51, "images_height_A": [0.17, 0.24, 0.76, -1.13, -1.54, -1.91, -1.8], "images_eV": [5.27, 5.51, 5.21, 4.06, 4.39, 0.42, 0.0], "images_cell_moment_muB": [0.0, 0.0, 2.0, 0.0, 2.0, 2.0, 2.0], "its_dips_relaxed": [{"minimum_eV": 3.95, "height_A": -1.3, "nearest_neighbours_A": {"B": [1.92, 2.02, 2.48], "N": [1.92, 2.01]}}]}, {"minimum_eV": 0.0, "height_A": -1.8, "nearest_neighbours_A": {"B": [2.29, 2.29, 2.29], "N": [2.36, 2.36, 2.36]}}], "higher_paths_tops_eV": [6.99]}, "structures": {"about": "Cartesian positions in Å, from r²SCAN+rVV10, of the guest and of 24 of the sheet's atoms about its way.", "cell": [[14.996, 0.0, 0.0], [-7.498, 12.987, 0.0], [0.0, 0.0, 14.0]], "empty": ["B 0.00 1.44 0.00", "N 1.25 0.72 0.00", "B -1.25 3.61 0.00", "N 0.00 2.89 0.00", "B 2.50 -2.89 0.00", "B 1.25 -0.72 0.00", "N 2.50 -1.44 0.00", "B 2.50 1.44 0.00", "N 3.75 0.72 0.00", "B 1.25 3.61 0.00", "N 2.50 2.89 0.00", "B 3.75 -0.72 0.00", "N -3.75 0.72 0.00", "B -2.50 -2.89 0.00", "N -1.25 -3.61 0.00", "B -3.75 -0.72 0.00", "N -2.50 -1.44 0.00", "B -2.50 1.44 0.00", "N -1.25 0.72 0.00", "N -2.50 2.89 0.00", "B 0.00 -2.89 0.00", "N 1.25 -3.61 0.00", "B -1.25 -0.72 0.00", "N 0.00 -1.44 0.00"], "landing_from_above": ["Ru 0.00 0.00 1.77", "B 0.00 1.46 0.00", "N 1.26 0.73 -0.09", "B -1.25 3.62 -0.01", "N 0.00 2.91 -0.01", "B 2.51 -2.89 0.00", "B 1.26 -0.73 0.00", "N 2.52 -1.45 -0.01", "B 2.51 1.45 -0.02", "N 3.75 0.72 -0.01", "B 1.25 3.62 -0.01", "N 2.50 2.89 -0.01", "B 3.76 -0.73 -0.01", "N -3.75 0.72 -0.01", "B -2.51 -2.89 0.00", "N -1.25 -3.61 0.00", "B -3.76 -0.73 -0.01", "N -2.52 -1.45 -0.01", "B -2.51 1.45 -0.02", "N -1.26 0.73 -0.09", "N -2.50 2.89 -0.01", "B 0.00 -2.90 -0.02", "N 1.25 -3.61 0.00", "B -1.26 -0.73 0.00", "N 0.00 -1.46 -0.09"], "top_of_the_path": ["Ru 0.23 0.84 -0.17", "B 0.46 1.88 -1.75", "N 1.59 1.14 -1.91", "B -1.25 3.58 -0.41", "N 0.03 3.01 -0.93", "B 2.48 -2.90 0.14", "B 1.22 -0.82 0.27", "N 2.48 -1.45 0.08", "B 2.58 1.53 -0.94", "N 3.73 0.72 -0.49", "B 1.32 3.70 -0.56", "N 2.55 2.96 -0.55", "B 3.71 -0.70 -0.21", "N -3.78 0.70 0.35", "B -2.54 -2.93 0.46", "N -1.27 -3.64 0.43", "B -3.79 -0.74 0.44", "N -2.56 -1.50 0.60", "B -2.51 1.41 0.40", "N -1.38 0.67 0.90", "N -2.44 2.82 -0.05", "B -0.03 -2.93 0.42", "N 1.23 -3.62 0.27", "B -1.34 -0.76 0.75", "N -0.04 -1.48 0.60"]}, "notes_on_the_results": {"doubts": ["The top is a crossing of two electronic states, and not a smooth saddle. Other functionals would put that crossing elsewhere, so their single points there are probably too low."]}, "run_times": ["relaxation with r²SCAN+rVV10 in our DFT code (2 atoms): 4 s on 8 vCPUs (AMD EPYC).", "starting structures, relaxed by the learned potential PET-MAD-S 1.6 (72 atoms): 69 s on 4 vCPUs (AMD EPYC).", "r²SCAN+rVV10 relaxations in our DFT code, with searches for lower electronic states, 12 runs (72 to 73 atoms): 25 to 299 s each on 16 vCPUs (AMD EPYC).", "a search for resting places and paths, by the learned potential PET-MAD-S 1.6 (73 atoms): 764 s on 8 vCPUs (AMD EPYC).", "r²SCAN+rVV10 climbing elastic band in our DFT code, with a search for lower electronic states at its top, 4 runs (73 atoms): 442 to 1,095 s each on 16 vCPUs (AMD EPYC).", "single points in our DFT code, with searches for lower electronic states, by r²SCAN+rVV10, rev-vdW-DF2, RPBE, 4 runs (1 to 73 atoms): 44 to 131 s each on 16 vCPUs (AMD EPYC).", "HSE06+rVV10 single point in our DFT code, started from r²SCAN+rVV10's, with searches for lower electronic states, 4 runs (1 to 73 atoms): 16 to 25 s each on one H200.", "single points in our DFT code, with searches for lower electronic states, by r²SCAN+rVV10 (72 atoms): 35 s on 16 vCPUs (AMD EPYC).", "r²SCAN+rVV10 relaxation of the solid metal in our DFT code (2 atoms): 12 s on 8 vCPUs (AMD EPYC)."]}